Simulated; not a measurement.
{"formula": "Y2Ni2O7", "space_group": "Fd-3m", "property": "surface energy and band edges", "of": {"face": "(3 3 1)", "terminations": ["O, with O at 0.10 Å and Y3NiO4 at 0.39 Å beneath it as cut", "2 O, with O at 0.42 Å beneath it as cut"]}, "method": {"name": "r²SCAN+U (U = 2.4 eV on Ni) on a slab, with HSE06 for the band edges that are marked so", "program": "dft", "known_error": "We haven't tested such a face's values against measurement."}, "notes": ["The slab has no spin, so any moment that Ni would take up at the face is left out.", "The surface stress is rough: in our test on one face of a metal, it went from 0.8 to 1.9 N/m with the mesh and the thickness.", "The cut parts a slightly buckled plane of atoms, and a face that ends in the whole plane can have very different values.", "The cut breaks 11.4 Y–O (2.12 to 2.42 Å) and 8.6 Ni–O (1.90 Å) bonds per nm², for the two new faces together.", "The slab's two sides differ, so its energy and stress are their means, and any pair of numbers is in the order of the terminations.", "With a U, the d or f electrons at a face may have several states, and no other was sought.", "The slab is bare and stoichiometric. A learned potential (PET-OMat) chose its cut and starting positions, from which r²SCAN+U relaxed it, with its middle held. A reconstruction may have been missed.", "The remaining notes are on the crystal's structure and ground state.", "In a compound of low-spin Fe, Co or Ni without moments, the gap in r²SCAN+U can be too wide as well as too narrow."], "caution": "Some of these results are doubtful; see the notes after them.", "structure": {"origin_choice": 2, "cell": {"a": 9.81}, "sites": [["Y", "16c", 0, 0, 0], ["Ni", "16d", 0.5, 0.5, 0.5], ["O", "8a", 0.125, 0.125, 0.125], ["O", "48f", 0.4217, 0.125, 0.125]], "relaxed_in": "r²SCAN+U (U = 2.4 eV on Ni)", "starting_structure": "a calculated one from the Alexandria database", "slab": {"atoms": 176, "thickness_A": 18.0, "surface_cell": {"a": 6.94, "b": 15.51, "gamma": 77.1}}}, "values": {"mean_surface_energy_J_per_m2": 1.49, "ionisation_energy_eV": null, "electron_affinity_eV": null, "mean_tensile_surface_stress_averaged_over_directions_N_per_m": 1.4, "outer_atoms_move_out_from_slab_middle_A": [{"O": -0.15}, {"O": -0.12}]}, "ground_state": {"method": "r²SCAN+U", "program": "dft", "energy_above_hull_meV_per_atom": 66, "magnetic_order": "none"}, "notes_on_the_results": {"notes": ["Once relaxed, the slab seems to have an electric field inside, which tilts its levels from one face to the other. So its levels are unreliable, and aren't given as values.", "The slab has no gap, because its faces have states of their own or charge passes between them. Moments or a larger reconstruction could open a gap and lower the energy.", "Another cut of this face, which the learned potential puts about as low or lower, wasn't calculated to the end or failed a check."]}, "run_times": {"this_property": ["The learned potential PET-OMat, first guess at the structure, which DFT may not use (22 atoms): 14 s on 4 vCPUs (Intel Xeon).", "The learned potential PET-OMat, screening and relaxations of candidate slabs, 5 runs: from 75 s (at most 128 atoms, 1 face) to 7.7 min (at most 200 atoms, 2 faces) on 16 vCPUs (AMD EPYC), summing to 20 min.", "r²SCAN+U single point, 15 runs: from 21 s (66 atoms, 9 k-points, cell with vacuum) to 14 min (132 atoms, 40 k-points, cell with vacuum) on 16 vCPUs, summing to 83 min.", "r²SCAN+U single point, 3 runs (22 atoms): from 23 s (150 k-points) to 44 s (180 k-points) on 4 vCPUs (AMD EPYC), summing to 1.7 min.", "r²SCAN+U single point, 2 runs: 39 s (22 atoms, 768 k-points) and 5.3 min (110 atoms, 32 k-points, cell with vacuum) on 16 vCPUs (AMD EPYC).", "r²SCAN+U single point, 2 runs: 7 s (66 atoms, 48 k-points, cell with vacuum) and 7 s (22 atoms, 928 k-points) on one H100 GPU.", "r²SCAN+U single point, 2 runs (22 atoms): 4.5 min (912 k-points) and 4.9 min (1,408 k-points) on 4 vCPUs (Intel Xeon).", "r²SCAN+U relaxation in a fixed cell, 3 runs (cell with vacuum): from 2.2 min (66 atoms, 12 k-points, 9 steps) to 15 min (110 atoms, 18 k-points, 4 steps) on 16 vCPUs, summing to 21 min.", "r²SCAN+U relaxation in a fixed cell (66 atoms, 24 k-points, cell with vacuum, 7 steps): 9 s on one H100 GPU.", "r²SCAN+U relaxation in a fixed cell, 2 runs (cell with vacuum): 4.6 min (110 atoms, 24 k-points, 8 steps) and 15 min (176 atoms, 18 k-points, 6 steps) on 16 vCPUs (AMD EPYC).", "r²SCAN+U single point with band energies (110 atoms, 48 k-points, bands at 14 k-points, cell with vacuum): 4.1 min on 16 vCPUs (AMD EPYC).", "r²SCAN+U single point with band energies, 2 runs (22 atoms, bands at 1 k-point): 8 s (4×4×4 k-mesh) and 8 s (5×5×5 k-mesh) on 4 vCPUs (AMD EPYC).", "HSE06 single point (22 atoms, 4×4×4 k-mesh): 20 s on 16 vCPUs (AMD EPYC).", "HSE06 single point (66 atoms, 9 k-points, cell with vacuum): 3.9 min on 16 vCPUs (AMD EPYC).", "HSE06 single point (110 atoms, 9 k-points, cell with vacuum): 9.3 min on 32 vCPUs (AMD EPYC).", "Together these used 48 vCPU-hours and 22 s of an H100.", "These runs were for 6 cuts of its faces together."]}}